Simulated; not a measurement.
{"material": "amorphous Tb₀.₆Sc₀.₄O₁.₅ on 4H-SiC", "family": "amorphous insulators on GaN and silicon carbide", "design": {"channel": "4H-SiC", "host": "Tb", "guest": "Sc", "share": 0.4, "nitrogen": 0}, "what": "one periodic stack of partly crystallised Tb₀.₆Sc₀.₄O₁.₅ and 4H-SiC(0001), with two interfaces", "formula": "Sc15Tb23C120H24O69Si120", "method": "Quenched from the melt with the learned potential PET-MAD, and partly relaxed in r²SCAN (our DFT code) with the channel's inner planes held. The barriers use this stack's line-up, HSE06 edges for the channel, and dielectric-dependent PBE0 edges for the vibrating glass. The channel is two mirrored halves, whose backs are capped with hydrogen and face each other across a gap.", "check_against_measurements": {"summary": "Barriers for holes were compared with 18 photoemission values from three groups, mostly of simple oxides on GaN. A change of insulator within one group's values was 0.63 eV off, against 1.03 eV for predicting no change, but among the metal oxides alone it was hardly better than predicting no change. Barriers for electrons failed the same check (1.6 eV off, no better than no change), and oxynitrides, the interface's own dipole and the other properties are unchecked.", "properties": {"barrier for holes": {"bar": "missed, with an error in a change of 0.63 eV, where 0.5 was allowed and predicting no change gives 1.03", "least_change_taken_as_resolved": "0.65 eV"}}, "failed": {"barrier for electrons": "an error in a change of 1.63 eV, against a bar of 0.50 and 1.60 for predicting no change"}}, "known_limit": "Against 12 measured cases on GaN and SiC, ten of this method's conduction edges were within about 0.8 eV, as often high as low. MgO's was about 3 eV too low, and that of an oxide of Al and Ti 1.5 eV too high. So a change in the barrier for electrons between insulators was no better than predicting none. Where our DFT code holds a lanthanide's 4f shell in the core, it uses pslibrary's PAW files with an added f projector. That projector was set by agreement with VASP, so a repeat in VASP isn't wholly independent.", "caveats": ["The learned potential treated Tb as Y. DFT has Tb with its 4f shell in the core, so the edges leave out any 4f levels.", "By our own rule, a cell is partly crystallised if its cations' strongest Bragg peak is over half a perfect crystal's. Glassy ones have 0.15 to 0.4 of it, and some lie between.", "The hybrid's gaps of these glasses can miss those of real films by about 2 eV either way. Silica's is 9.9 eV against a measured 8.9 (Afanas'ev and Stesmans, 2000), and MgO's barriers on GaN are 2.3 eV for holes and 0.1 for electrons, against a measured 1.2 and 2.8 (Supardan and colleagues, 2019)."], "quench_ps": 13.8, "partly_crystallised": true, "strongest_bragg_peak_of_the_cations": 0.749, "barriers_ev": {"electrons": 0.018, "holes": 2.523}, "r2scan_gap_at_one_k_point_ev": 2.383, "largest_force_left_ev_angstrom": 0.047, "structure_from_learned_potential": {"lattice_angstrom": [[9.228, 5.328, 0.0], [-9.228, 5.328, 0.0], [0.0, 0.0, 44.529]], "sites_fractional": [["Si", 0.9979, 0.4992, 0.6162], ["Si", 0.1651, 0.8334, 0.616], ["Si", 0.9936, 0.0007, 0.6155], ["Si", 0.1649, 0.3311, 0.6157], ["Si", 0.329, 0.6622, 0.6153], ["Si", 0.332, 0.1632, 0.6156], ["Si", 0.4987, 0.4967, 0.6155], ["Si", 0.6629, 0.8281, 0.6144], ["Si", 0.4972, 0.9961, 0.6151], ["Si", 0.6679, 0.3365, 0.6164], ["Si", 0.8364, 0.6706, 0.616], ["Si", 0.832, 0.1694, 0.6154], ["C", 0.1648, 0.6663, 0.6019], ["C", 0.3317, 0.998, 0.6013], ["C", 0.1653, 0.1652, 0.6019], ["C", 0.3321, 0.4978, 0.6015], ["C", 0.4962, 0.8293, 0.6012], ["C", 0.4986, 0.3311, 0.6018], ["C", 0.6656, 0.6631, 0.6013], ["C", 0.8281, 0.999, 0.6011], ["C", 0.6636, 0.1668, 0.6019], ["C", 0.8335, 0.5013, 0.6018], ["C", 0.0008, 0.8365, 0.6015], ["C", 0.0004, 0.3339, 0.6014], ["Si", 0.1661, 0.6666, 0.5592], ["Si", 0.3329, 0.9997, 0.5589], ["Si", 0.1663, 0.1664, 0.5592], ["Si", 0.333, 0.4996, 0.559], ["Si", 0.4992, 0.8326, 0.5588], ["Si", 0.4999, 0.3329, 0.5591], ["Si", 0.6665, 0.6657, 0.5589], ["Si", 0.8324, 0.9998, 0.5589], ["Si", 0.6661, 0.1669, 0.5592], ["Si", 0.8333, 0.5001, 0.5593], ["Si", 0.0003, 0.8339, 0.5591], ["Si", 0.0002, 0.3335, 0.5591], ["C", 0.1667, 0.5, 0.5449], ["C", 0.3333, 0.8333, 0.5449], ["C", 0.1667, 1.0, 0.5449], ["C", 0.3333, 0.3333, 0.5449], ["C", 0.5, 0.6667, 0.5449], ["C", 0.5, 0.1667, 0.5449], ["C", 0.6667, 0.5, 0.5449], ["C", 0.8333, 0.8333, 0.5449], ["C", 0.6667, 1.0, 0.5449], ["C", 0.8333, 0.3333, 0.5449], ["C", 0.0, 0.6667, 0.5449], ["C", 0.0, 0.1667, 0.5449], ["Si", 0.1667, 0.5, 0.5023], ["Si", 0.3333, 0.8333, 0.5023], ["Si", 0.1667, 1.0, 0.5023], ["Si", 0.3333, 0.3333, 0.5023], ["Si", 0.5, 0.6667, 0.5023], ["Si", 0.5, 0.1667, 0.5023], ["Si", 0.6667, 0.5, 0.5023], ["Si", 0.8333, 0.8333, 0.5023], ["Si", 0.6667, 1.0, 0.5023], ["Si", 0.8333, 0.3333, 0.5023], ["Si", 0.0, 0.6667, 0.5023], ["Si", 0.0, 0.1667, 0.5023], ["C", 0.1667, 0.6667, 0.4882], ["C", 0.3333, 0.0, 0.4882], ["C", 0.1667, 0.1667, 0.4882], ["C", 0.3333, 0.5, 0.4882], ["C", 0.5, 0.8333, 0.4882], ["C", 0.5, 0.3333, 0.4882], ["C", 0.6667, 0.6667, 0.4882], ["C", 0.8333, 0.0, 0.4882], ["C", 0.6667, 0.1667, 0.4882], ["C", 0.8333, 0.5, 0.4882], ["C", 0.0, 0.8333, 0.4882], ["C", 0.0, 0.3333, 0.4882], ["Si", 0.1667, 0.6667, 0.4458], ["Si", 0.3333, 0.0, 0.4458], ["Si", 0.1667, 0.1667, 0.4458], ["Si", 0.3333, 0.5, 0.4458], ["Si", 0.5, 0.8333, 0.4458], ["Si", 0.5, 0.3333, 0.4458], ["Si", 0.6667, 0.6667, 0.4458], ["Si", 0.8333, 0.0, 0.4458], ["Si", 0.6667, 0.1667, 0.4458], ["Si", 0.8333, 0.5, 0.4458], ["Si", 0.0, 0.8333, 0.4458], ["Si", 0.0, 0.3333, 0.4458], ["C", 1.0, 0.5, 0.4318], ["C", 0.1667, 0.8333, 0.4318], ["C", 0.0, 0.0, 0.4318], ["C", 0.1667, 0.3333, 0.4318], ["C", 0.3333, 0.6667, 0.4318], ["C", 0.3333, 0.1667, 0.4318], ["C", 0.5, 0.5, 0.4318], ["C", 0.6667, 0.8333, 0.4318], ["C", 0.5, 1.0, 0.4318], ["C", 0.6667, 0.3333, 0.4318], ["C", 0.8333, 0.6667, 0.4318], ["C", 0.8333, 0.1667, 0.4318], ["Si", 1.0, 0.5, 0.3892], ["Si", 0.1667, 0.8333, 0.3892], ["Si", 0.0, 0.0, 0.3892], ["Si", 0.1667, 0.3333, 0.3892], ["Si", 0.3333, 0.6667, 0.3892], ["Si", 0.3333, 0.1667, 0.3892], ["Si", 0.5, 0.5, 0.3892], ["Si", 0.6667, 0.8333, 0.3892], ["Si", 0.5, 1.0, 0.3892], ["Si", 0.6667, 0.3333, 0.3892], ["Si", 0.8333, 0.6667, 0.3892], ["Si", 0.8333, 0.1667, 0.3892], ["C", 0.1667, 0.6667, 0.3751], ["C", 0.3333, 0.0, 0.3751], ["C", 0.1667, 0.1667, 0.3751], ["C", 0.3333, 0.5, 0.3751], ["C", 0.5, 0.8333, 0.3751], ["C", 0.5, 0.3333, 0.3751], ["C", 0.6667, 0.6667, 0.3751], ["C", 0.8333, 0.0, 0.3751], ["C", 0.6667, 0.1667, 0.3751], ["C", 0.8333, 0.5, 0.3751], ["C", 0.0, 0.8333, 0.3751], ["C", 0.0, 0.3333, 0.3751], ["H", 0.1667, 0.6667, 0.3511], ["H", 0.3333, 0.0, 0.3511], ["H", 0.1667, 0.1667, 0.3511], ["H", 0.3333, 0.5, 0.3511], ["H", 0.5, 0.8333, 0.3511], ["H", 0.5, 0.3333, 0.3511], ["H", 0.6667, 0.6667, 0.3511], ["H", 0.8333, 0.0, 0.3511], ["H", 0.6667, 0.1667, 0.3511], ["H", 0.8333, 0.5, 0.3511], ["H", 0.0, 0.8333, 0.3511], ["H", 0.0, 0.3333, 0.3511], ["Si", 0.9966, 0.5067, 0.0014], ["Si", 0.1662, 0.8337, 1.0], ["Si", 0.9989, 0.003, 0.9982], ["Si", 0.1651, 0.3381, 0.9987], ["Si", 0.3345, 0.6666, 0.9996], ["Si", 0.3329, 0.1653, 0.0007], ["Si", 0.4996, 0.5012, 0.9986], ["Si", 0.6678, 0.8372, 0.9988], ["Si", 0.4957, 0.9946, 0.0002], ["Si", 0.6665, 0.3361, 0.0001], ["Si", 0.836, 0.6735, 0.9997], ["Si", 0.8355, 0.1744, 0.9992], ["C", 0.1693, 0.6695, 0.0142], ["C", 0.3323, 0.9996, 0.0146], ["C", 0.1656, 0.1696, 0.0127], ["C", 0.3335, 0.5002, 0.0134], ["C", 0.5007, 0.8321, 0.0141], ["C", 0.4987, 0.335, 0.0137], ["C", 0.6655, 0.669, 0.013], ["C", 0.8335, 0.0039, 0.0128], ["C", 0.6647, 0.1666, 0.0132], ["C", 0.8297, 0.5037, 0.015], ["C", 0.0019, 0.8385, 0.0138], ["C", 0.0007, 0.3384, 0.014], ["Si", 0.1675, 0.6674, 0.0566], ["Si", 0.333, 0.9997, 0.0567], ["Si", 0.166, 0.167, 0.056], ["Si", 0.3333, 0.4998, 0.0562], ["Si", 0.5003, 0.8329, 0.0565], ["Si", 0.4999, 0.3341, 0.0564], ["Si", 0.6662, 0.6669, 0.056], ["Si", 0.8333, 0.0005, 0.0559], ["Si", 0.6664, 0.1666, 0.0561], ["Si", 0.8324, 0.5007, 0.0568], ["Si", 0.0004, 0.8345, 0.0563], ["Si", 0.0003, 0.334, 0.0564], ["C", 0.1667, 0.5, 0.0706], ["C", 0.3333, 0.8333, 0.0706], ["C", 0.1667, 1.0, 0.0706], ["C", 0.3333, 0.3333, 0.0706], ["C", 0.5, 0.6667, 0.0706], ["C", 0.5, 0.1667, 0.0706], ["C", 0.6667, 0.5, 0.0706], ["C", 0.8333, 0.8333, 0.0706], ["C", 0.6667, 1.0, 0.0706], ["C", 0.8333, 0.3333, 0.0706], ["C", 0.0, 0.6667, 0.0706], ["C", 0.0, 0.1667, 0.0706], ["Si", 0.1667, 0.5, 0.1131], ["Si", 0.3333, 0.8333, 0.1131], ["Si", 0.1667, 1.0, 0.1131], ["Si", 0.3333, 0.3333, 0.1131], ["Si", 0.5, 0.6667, 0.1131], ["Si", 0.5, 0.1667, 0.1131], ["Si", 0.6667, 0.5, 0.1131], ["Si", 0.8333, 0.8333, 0.1131], ["Si", 0.6667, 1.0, 0.1131], ["Si", 0.8333, 0.3333, 0.1131], ["Si", 0.0, 0.6667, 0.1131], ["Si", 0.0, 0.1667, 0.1131], ["C", 0.1667, 0.6667, 0.1273], ["C", 0.3333, 0.0, 0.1273], ["C", 0.1667, 0.1667, 0.1273], ["C", 0.3333, 0.5, 0.1273], ["C", 0.5, 0.8333, 0.1273], ["C", 0.5, 0.3333, 0.1273], ["C", 0.6667, 0.6667, 0.1273], ["C", 0.8333, 0.0, 0.1273], ["C", 0.6667, 0.1667, 0.1273], ["C", 0.8333, 0.5, 0.1273], ["C", 0.0, 0.8333, 0.1273], ["C", 0.0, 0.3333, 0.1273], ["Si", 0.1667, 0.6667, 0.1696], ["Si", 0.3333, 0.0, 0.1696], ["Si", 0.1667, 0.1667, 0.1696], ["Si", 0.3333, 0.5, 0.1696], ["Si", 0.5, 0.8333, 0.1696], ["Si", 0.5, 0.3333, 0.1696], ["Si", 0.6667, 0.6667, 0.1696], ["Si", 0.8333, 0.0, 0.1696], ["Si", 0.6667, 0.1667, 0.1696], ["Si", 0.8333, 0.5, 0.1696], ["Si", 0.0, 0.8333, 0.1696], ["Si", 0.0, 0.3333, 0.1696], ["C", 1.0, 0.5, 0.1836], ["C", 0.1667, 0.8333, 0.1836], ["C", 0.0, 0.0, 0.1836], ["C", 0.1667, 0.3333, 0.1836], ["C", 0.3333, 0.6667, 0.1836], ["C", 0.3333, 0.1667, 0.1836], ["C", 0.5, 0.5, 0.1836], ["C", 0.6667, 0.8333, 0.1836], ["C", 0.5, 1.0, 0.1836], ["C", 0.6667, 0.3333, 0.1836], ["C", 0.8333, 0.6667, 0.1836], ["C", 0.8333, 0.1667, 0.1836], ["Si", 1.0, 0.5, 0.2262], ["Si", 0.1667, 0.8333, 0.2262], ["Si", 0.0, 0.0, 0.2262], ["Si", 0.1667, 0.3333, 0.2262], ["Si", 0.3333, 0.6667, 0.2262], ["Si", 0.3333, 0.1667, 0.2262], ["Si", 0.5, 0.5, 0.2262], ["Si", 0.6667, 0.8333, 0.2262], ["Si", 0.5, 1.0, 0.2262], ["Si", 0.6667, 0.3333, 0.2262], ["Si", 0.8333, 0.6667, 0.2262], ["Si", 0.8333, 0.1667, 0.2262], ["C", 0.1667, 0.6667, 0.2403], ["C", 0.3333, 0.0, 0.2403], ["C", 0.1667, 0.1667, 0.2403], ["C", 0.3333, 0.5, 0.2403], ["C", 0.5, 0.8333, 0.2403], ["C", 0.5, 0.3333, 0.2403], ["C", 0.6667, 0.6667, 0.2403], ["C", 0.8333, 0.0, 0.2403], ["C", 0.6667, 0.1667, 0.2403], ["C", 0.8333, 0.5, 0.2403], ["C", 0.0, 0.8333, 0.2403], ["C", 0.0, 0.3333, 0.2403], ["H", 0.1667, 0.6667, 0.2644], ["H", 0.3333, 0.0, 0.2644], ["H", 0.1667, 0.1667, 0.2644], ["H", 0.3333, 0.5, 0.2644], ["H", 0.5, 0.8333, 0.2644], ["H", 0.5, 0.3333, 0.2644], ["H", 0.6667, 0.6667, 0.2644], ["H", 0.8333, 0.0, 0.2644], ["H", 0.6667, 0.1667, 0.2644], ["H", 0.8333, 0.5, 0.2644], ["H", 0.0, 0.8333, 0.2644], ["H", 0.0, 0.3333, 0.2644], ["O", 0.4976, 0.329, 0.7064], ["O", 0.1658, 0.8305, 0.963], ["O", 0.1514, 0.6248, 0.9066], ["O", 0.0676, 0.9677, 0.8418], ["Sc", 0.1111, 0.4514, 0.6809], ["Sc", 0.7868, 0.7776, 0.8702], ["O", 0.8438, 0.6903, 0.9634], ["Sc", 0.0882, 0.9384, 0.7977], ["Tb", 0.8062, 0.2801, 0.745], ["O", 0.5522, 0.393, 0.8131], ["O", 0.9451, 0.4414, 0.8463], ["Tb", 0.5351, 0.1627, 0.6833], ["O", 0.0535, 0.2431, 0.8221], ["O", 0.0197, 0.3167, 0.7207], ["O", 0.6649, 0.0977, 0.9095], ["O", 0.8329, 0.1791, 0.6515], ["O", 0.6744, 0.9097, 0.7684], ["O", 0.7077, 0.7731, 0.8244], ["Tb", 0.5364, 0.1748, 0.8073], ["O", 0.6699, 0.3472, 0.6533], ["Tb", 0.4782, 0.4681, 0.7396], ["O", 0.4977, 0.5026, 0.9606], ["O", 0.7806, 0.2204, 0.7981], ["Tb", 0.0213, 0.6644, 0.7464], ["O", 0.3086, 0.2748, 0.8585], ["O", 0.9385, 0.7764, 0.9007], ["O", 0.3217, 0.6518, 0.653], ["O", 0.1485, 0.0913, 0.9057], ["O", 0.5384, 0.9092, 0.8219], ["Tb", 0.0283, 0.4206, 0.9318], ["O", 0.9053, 0.9953, 0.7145], ["Sc", 0.5211, 0.6832, 0.9349], ["O", 0.0358, 0.4819, 0.7701], ["O", 0.933, 0.7488, 0.714], ["Sc", 0.5126, 0.7235, 0.7963], ["O", 0.0013, 0.497, 0.6529], ["O", 0.5241, 0.13, 0.7591], ["O", 0.6804, 0.1161, 0.7116], ["O", 0.6256, 0.6334, 0.8999], ["O", 0.8192, 0.9859, 0.8679], ["Tb", 0.7614, 0.0042, 0.6809], ["Tb", 0.2777, 0.0334, 0.8684], ["Tb", 0.788, 0.007, 0.8119], ["O", 0.8494, 0.6859, 0.6521], ["O", 0.6619, 0.3372, 0.9634], ["Tb", 0.5026, 0.9176, 0.742], ["O", 0.9673, 0.2406, 0.8999], ["O", 0.1851, 0.8861, 0.7623], ["O", 0.6354, 0.6468, 0.7107], ["O", 0.2536, 0.3558, 0.7623], ["O", 0.1713, 0.8382, 0.6533], ["O", 0.2234, 0.8124, 0.8525], ["Sc", 0.3189, 0.0772, 0.7463], ["O", 0.8067, 0.4631, 0.7299], ["O", 0.1671, 0.3478, 0.9612], ["Tb", 0.3006, 0.3379, 0.8114], ["O", 0.5442, 0.1929, 0.8575], ["Tb", 0.3907, 0.7592, 0.8577], ["Sc", 0.3245, 0.3096, 0.6795], ["O", 0.3341, 0.1613, 0.653], ["Tb", 0.778, 0.251, 0.8753], ["Sc", 0.3004, 0.7904, 0.9327], ["O", 0.4911, 0.4896, 0.653], ["Sc", 0.0607, 0.1626, 0.7387], ["Tb", 0.065, 0.9279, 0.6849], ["Sc", 0.2089, 0.5115, 0.744], ["Tb", 0.7477, 0.5392, 0.6884], ["O", 0.9769, 0.0194, 0.7754], ["O", 0.8368, 0.4365, 0.9036], ["Sc", 0.4987, 0.6573, 0.6796], ["O", 0.5016, 0.3271, 0.9116], ["O", 0.7793, 0.5948, 0.8522], ["Sc", 0.7296, 0.6077, 0.8083], ["O", 0.3258, 0.4797, 0.7051], ["O", 0.4864, 0.984, 0.652], ["O", 0.9853, 0.5217, 0.9659], ["O", 0.3441, 0.665, 0.9624], ["O", 0.4768, 0.9714, 0.964], ["O", 0.6523, 0.8136, 0.6511], ["O", 0.9956, 0.0048, 0.9608], ["Tb", 0.7271, 0.5241, 0.9319], ["O", 0.3708, 0.579, 0.8268], ["Tb", 0.8, 0.8103, 0.7469], ["Tb", 0.2973, 0.2829, 0.9331], ["Tb", 0.0049, 0.6372, 0.873], ["Sc", 0.0746, 0.9078, 0.9332], ["Tb", 0.5203, 0.1448, 0.9336], ["O", 0.5029, 0.8259, 0.6993], ["Tb", 0.8103, 0.0383, 0.9285], ["O", 0.4533, 0.7734, 0.9054], ["O", 0.8489, 0.1917, 0.9625], ["O", 0.3017, 0.1277, 0.7949], ["Tb", 0.5475, 0.4065, 0.8659], ["O", 0.3474, 0.9729, 0.7093], ["O", 0.9083, 0.7251, 0.7827], ["Sc", 0.3135, 0.8091, 0.6805], ["O", 0.9775, 0.0047, 0.652], ["O", 0.6689, 0.8428, 0.9609], ["O", 0.1726, 0.3337, 0.6531], ["O", 0.6075, 0.6192, 0.7738], ["Sc", 0.9852, 0.3777, 0.8098], ["O", 0.3069, 0.9637, 0.912], ["O", 0.378, 0.689, 0.7611], ["Tb", 0.0547, 0.1488, 0.8669], ["O", 0.3351, 0.1574, 0.9637], ["O", 0.2037, 0.1373, 0.7144], ["O", 0.1687, 0.63, 0.7102]]}, "structure_after_r2scan": {"lattice_angstrom": [[9.228, 5.328, 0.0], [-9.228, 5.328, 0.0], [0.0, 0.0, 44.529]], "sites_fractional": [["Si", 0.999, 0.4983, 0.6166], ["Si", 0.1669, 0.8324, 0.6158], ["Si", 0.9951, 0.0002, 0.6155], ["Si", 0.1667, 0.3304, 0.6158], ["Si", 0.3308, 0.6616, 0.6152], ["Si", 0.3329, 0.162, 0.6154], ["Si", 0.5002, 0.4964, 0.615], ["Si", 0.6642, 0.8278, 0.614], ["Si", 0.4979, 0.9957, 0.6147], ["Si", 0.6691, 0.3367, 0.6158], ["Si", 0.8376, 0.6706, 0.6157], ["Si", 0.8308, 0.1681, 0.6156], ["C", 0.1657, 0.665, 0.602], ["C", 0.3326, 0.9974, 0.6011], ["C", 0.1663, 0.1647, 0.602], ["C", 0.3331, 0.4973, 0.6015], ["C", 0.4974, 0.829, 0.6011], ["C", 0.4992, 0.3305, 0.6016], ["C", 0.6668, 0.663, 0.6011], ["C", 0.8295, 0.9991, 0.6012], ["C", 0.6641, 0.1666, 0.6016], ["C", 0.8353, 0.5015, 0.6018], ["C", 0.0024, 0.8364, 0.6015], ["C", 0.0008, 0.3326, 0.602], ["Si", 0.1663, 0.6663, 0.5592], ["Si", 0.333, 0.9996, 0.5588], ["Si", 0.1666, 0.1663, 0.5592], ["Si", 0.3332, 0.4995, 0.559], ["Si", 0.4992, 0.8324, 0.5587], ["Si", 0.4999, 0.3327, 0.559], ["Si", 0.6667, 0.6656, 0.5588], ["Si", 0.8326, 0.9999, 0.5589], ["Si", 0.666, 0.1668, 0.5591], ["Si", 0.8339, 0.5003, 0.5593], ["Si", 0.0007, 0.834, 0.5591], ["Si", 0.0003, 0.3333, 0.5593], ["C", 0.1667, 0.5, 0.5449], ["C", 0.3333, 0.8333, 0.5449], ["C", 0.1667, 1.0, 0.5449], ["C", 0.3333, 0.3333, 0.5449], ["C", 0.5, 0.6667, 0.5449], ["C", 0.5, 0.1667, 0.5449], ["C", 0.6667, 0.5, 0.5449], ["C", 0.8333, 0.8333, 0.5449], ["C", 0.6667, 1.0, 0.5449], ["C", 0.8333, 0.3333, 0.5449], ["C", 0.0, 0.6667, 0.5449], ["C", 0.0, 0.1667, 0.5449], ["Si", 0.1667, 0.5, 0.5023], ["Si", 0.3333, 0.8333, 0.5023], ["Si", 0.1667, 1.0, 0.5023], ["Si", 0.3333, 0.3333, 0.5023], ["Si", 0.5, 0.6667, 0.5023], ["Si", 0.5, 0.1667, 0.5023], ["Si", 0.6667, 0.5, 0.5023], ["Si", 0.8333, 0.8333, 0.5023], ["Si", 0.6667, 1.0, 0.5023], ["Si", 0.8333, 0.3333, 0.5023], ["Si", 0.0, 0.6667, 0.5023], ["Si", 0.0, 0.1667, 0.5023], ["C", 0.1667, 0.6667, 0.4882], ["C", 0.3333, 0.0, 0.4882], ["C", 0.1667, 0.1667, 0.4882], ["C", 0.3333, 0.5, 0.4882], ["C", 0.5, 0.8333, 0.4882], ["C", 0.5, 0.3333, 0.4882], ["C", 0.6667, 0.6667, 0.4882], ["C", 0.8333, 0.0, 0.4882], ["C", 0.6667, 0.1667, 0.4882], ["C", 0.8333, 0.5, 0.4882], ["C", 0.0, 0.8333, 0.4882], ["C", 0.0, 0.3333, 0.4882], ["Si", 0.1667, 0.6667, 0.4458], ["Si", 0.3333, 0.0, 0.4458], ["Si", 0.1667, 0.1667, 0.4458], ["Si", 0.3333, 0.5, 0.4458], ["Si", 0.5, 0.8333, 0.4458], ["Si", 0.5, 0.3333, 0.4458], ["Si", 0.6667, 0.6667, 0.4458], ["Si", 0.8333, 0.0, 0.4458], ["Si", 0.6667, 0.1667, 0.4458], ["Si", 0.8333, 0.5, 0.4458], ["Si", 0.0, 0.8333, 0.4458], ["Si", 0.0, 0.3333, 0.4458], ["C", 1.0, 0.5, 0.4318], ["C", 0.1667, 0.8333, 0.4318], ["C", 0.0, 0.0, 0.4318], ["C", 0.1667, 0.3333, 0.4318], ["C", 0.3333, 0.6667, 0.4318], ["C", 0.3333, 0.1667, 0.4318], ["C", 0.5, 0.5, 0.4318], ["C", 0.6667, 0.8333, 0.4318], ["C", 0.5, 1.0, 0.4318], ["C", 0.6667, 0.3333, 0.4318], ["C", 0.8333, 0.6667, 0.4318], ["C", 0.8333, 0.1667, 0.4318], ["Si", 1.0, 0.5, 0.3892], ["Si", 0.1667, 0.8333, 0.3892], ["Si", 0.0, 0.0, 0.3892], ["Si", 0.1667, 0.3333, 0.3892], ["Si", 0.3333, 0.6667, 0.3892], ["Si", 0.3333, 0.1667, 0.3892], ["Si", 0.5, 0.5, 0.3892], ["Si", 0.6667, 0.8333, 0.3892], ["Si", 0.5, 1.0, 0.3892], ["Si", 0.6667, 0.3333, 0.3892], ["Si", 0.8333, 0.6667, 0.3892], ["Si", 0.8333, 0.1667, 0.3892], ["C", 0.1667, 0.6667, 0.3751], ["C", 0.3333, 0.0, 0.3751], ["C", 0.1667, 0.1667, 0.3751], ["C", 0.3333, 0.5, 0.3751], ["C", 0.5, 0.8333, 0.3751], ["C", 0.5, 0.3333, 0.3751], ["C", 0.6667, 0.6667, 0.3751], ["C", 0.8333, 0.0, 0.3751], ["C", 0.6667, 0.1667, 0.3751], ["C", 0.8333, 0.5, 0.3751], ["C", 0.0, 0.8333, 0.3751], ["C", 0.0, 0.3333, 0.3751], ["H", 0.1667, 0.6667, 0.3511], ["H", 0.3333, 0.0, 0.3511], ["H", 0.1667, 0.1667, 0.3511], ["H", 0.3333, 0.5, 0.3511], ["H", 0.5, 0.8333, 0.3511], ["H", 0.5, 0.3333, 0.3511], ["H", 0.6667, 0.6667, 0.3511], ["H", 0.8333, 0.0, 0.3511], ["H", 0.6667, 0.1667, 0.3511], ["H", 0.8333, 0.5, 0.3511], ["H", 0.0, 0.8333, 0.3511], ["H", 0.0, 0.3333, 0.3511], ["Si", 0.9954, 0.5051, 0.0011], ["Si", 0.1671, 0.8319, 0.0002], ["Si", 0.0008, 0.0015, 0.9984], ["Si", 0.1665, 0.3369, 0.9993], ["Si", 0.3359, 0.6651, 0.0001], ["Si", 0.3337, 0.1638, 0.0008], ["Si", 0.5007, 0.5002, 0.9993], ["Si", 0.6687, 0.8365, 0.9995], ["Si", 0.4966, 0.9939, 0.0005], ["Si", 0.6671, 0.3347, 0.0006], ["Si", 0.8354, 0.6724, 0.0002], ["Si", 0.8362, 0.1727, 0.9994], ["C", 0.1691, 0.6671, 0.014], ["C", 0.3328, 0.9985, 0.0146], ["C", 0.1668, 0.1684, 0.0129], ["C", 0.3344, 0.4992, 0.0138], ["C", 0.5013, 0.8316, 0.0144], ["C", 0.4992, 0.3335, 0.0138], ["C", 0.6659, 0.6684, 0.0135], ["C", 0.8352, 0.0031, 0.0129], ["C", 0.6656, 0.1655, 0.0134], ["C", 0.8298, 0.5026, 0.0152], ["C", 0.0028, 0.837, 0.0139], ["C", 0.001, 0.3377, 0.0139], ["Si", 0.1674, 0.6668, 0.0565], ["Si", 0.333, 0.9995, 0.0567], ["Si", 0.1663, 0.1668, 0.056], ["Si", 0.3335, 0.4997, 0.0564], ["Si", 0.5003, 0.8327, 0.0566], ["Si", 0.4998, 0.3337, 0.0564], ["Si", 0.666, 0.6667, 0.0562], ["Si", 0.8337, 0.0004, 0.056], ["Si", 0.6665, 0.1663, 0.0562], ["Si", 0.8323, 0.5004, 0.0569], ["Si", 0.0007, 0.8343, 0.0563], ["Si", 0.0003, 0.3341, 0.0563], ["C", 0.1667, 0.5, 0.0706], ["C", 0.3333, 0.8333, 0.0706], ["C", 0.1667, 1.0, 0.0706], ["C", 0.3333, 0.3333, 0.0706], ["C", 0.5, 0.6667, 0.0706], ["C", 0.5, 0.1667, 0.0706], ["C", 0.6667, 0.5, 0.0706], ["C", 0.8333, 0.8333, 0.0706], ["C", 0.6667, 1.0, 0.0706], ["C", 0.8333, 0.3333, 0.0706], ["C", 0.0, 0.6667, 0.0706], ["C", 0.0, 0.1667, 0.0706], ["Si", 0.1667, 0.5, 0.1131], ["Si", 0.3333, 0.8333, 0.1131], ["Si", 0.1667, 1.0, 0.1131], ["Si", 0.3333, 0.3333, 0.1131], ["Si", 0.5, 0.6667, 0.1131], ["Si", 0.5, 0.1667, 0.1131], ["Si", 0.6667, 0.5, 0.1131], ["Si", 0.8333, 0.8333, 0.1131], ["Si", 0.6667, 1.0, 0.1131], ["Si", 0.8333, 0.3333, 0.1131], ["Si", 0.0, 0.6667, 0.1131], ["Si", 0.0, 0.1667, 0.1131], ["C", 0.1667, 0.6667, 0.1273], ["C", 0.3333, 0.0, 0.1273], ["C", 0.1667, 0.1667, 0.1273], ["C", 0.3333, 0.5, 0.1273], ["C", 0.5, 0.8333, 0.1273], ["C", 0.5, 0.3333, 0.1273], ["C", 0.6667, 0.6667, 0.1273], ["C", 0.8333, 0.0, 0.1273], ["C", 0.6667, 0.1667, 0.1273], ["C", 0.8333, 0.5, 0.1273], ["C", 0.0, 0.8333, 0.1273], ["C", 0.0, 0.3333, 0.1273], ["Si", 0.1667, 0.6667, 0.1696], ["Si", 0.3333, 0.0, 0.1696], ["Si", 0.1667, 0.1667, 0.1696], ["Si", 0.3333, 0.5, 0.1696], ["Si", 0.5, 0.8333, 0.1696], ["Si", 0.5, 0.3333, 0.1696], ["Si", 0.6667, 0.6667, 0.1696], ["Si", 0.8333, 0.0, 0.1696], ["Si", 0.6667, 0.1667, 0.1696], ["Si", 0.8333, 0.5, 0.1696], ["Si", 0.0, 0.8333, 0.1696], ["Si", 0.0, 0.3333, 0.1696], ["C", 1.0, 0.5, 0.1836], ["C", 0.1667, 0.8333, 0.1836], ["C", 0.0, 0.0, 0.1836], ["C", 0.1667, 0.3333, 0.1836], ["C", 0.3333, 0.6667, 0.1836], ["C", 0.3333, 0.1667, 0.1836], ["C", 0.5, 0.5, 0.1836], ["C", 0.6667, 0.8333, 0.1836], ["C", 0.5, 1.0, 0.1836], ["C", 0.6667, 0.3333, 0.1836], ["C", 0.8333, 0.6667, 0.1836], ["C", 0.8333, 0.1667, 0.1836], ["Si", 1.0, 0.5, 0.2262], ["Si", 0.1667, 0.8333, 0.2262], ["Si", 0.0, 0.0, 0.2262], ["Si", 0.1667, 0.3333, 0.2262], ["Si", 0.3333, 0.6667, 0.2262], ["Si", 0.3333, 0.1667, 0.2262], ["Si", 0.5, 0.5, 0.2262], ["Si", 0.6667, 0.8333, 0.2262], ["Si", 0.5, 1.0, 0.2262], ["Si", 0.6667, 0.3333, 0.2262], ["Si", 0.8333, 0.6667, 0.2262], ["Si", 0.8333, 0.1667, 0.2262], ["C", 0.1667, 0.6667, 0.2403], ["C", 0.3333, 0.0, 0.2403], ["C", 0.1667, 0.1667, 0.2403], ["C", 0.3333, 0.5, 0.2403], ["C", 0.5, 0.8333, 0.2403], ["C", 0.5, 0.3333, 0.2403], ["C", 0.6667, 0.6667, 0.2403], ["C", 0.8333, 0.0, 0.2403], ["C", 0.6667, 0.1667, 0.2403], ["C", 0.8333, 0.5, 0.2403], ["C", 0.0, 0.8333, 0.2403], ["C", 0.0, 0.3333, 0.2403], ["H", 0.1667, 0.6667, 0.2644], ["H", 0.3333, 0.0, 0.2644], ["H", 0.1667, 0.1667, 0.2644], ["H", 0.3333, 0.5, 0.2644], ["H", 0.5, 0.8333, 0.2644], ["H", 0.5, 0.3333, 0.2644], ["H", 0.6667, 0.6667, 0.2644], ["H", 0.8333, 0.0, 0.2644], ["H", 0.6667, 0.1667, 0.2644], ["H", 0.8333, 0.5, 0.2644], ["H", 0.0, 0.8333, 0.2644], ["H", 0.0, 0.3333, 0.2644], ["O", 0.5138, 0.3318, 0.7056], ["O", 0.1697, 0.8272, 0.9632], ["O", 0.1621, 0.6226, 0.908], ["O", 0.0846, 0.9692, 0.8413], ["Sc", 0.1224, 0.4557, 0.6805], ["Sc", 0.804, 0.778, 0.8704], ["O", 0.84, 0.6895, 0.9641], ["Sc", 0.1077, 0.9398, 0.7974], ["Tb", 0.8191, 0.2782, 0.7458], ["O", 0.5714, 0.394, 0.8134], ["O", 0.9696, 0.4434, 0.8473], ["Tb", 0.5571, 0.1636, 0.6831], ["O", 0.0695, 0.2438, 0.8213], ["O", 0.0348, 0.3182, 0.7206], ["O", 0.6759, 0.0933, 0.909], ["O", 0.8234, 0.1742, 0.6519], ["O", 0.6908, 0.9098, 0.7685], ["O", 0.7274, 0.7722, 0.8241], ["Tb", 0.5519, 0.1771, 0.8075], ["O", 0.6741, 0.3492, 0.6527], ["Tb", 0.4934, 0.4705, 0.7391], ["O", 0.5002, 0.5004, 0.9612], ["O", 0.7953, 0.2225, 0.7999], ["Tb", 0.0413, 0.6665, 0.7461], ["O", 0.3237, 0.2759, 0.8581], ["O", 0.9579, 0.7837, 0.9006], ["O", 0.3261, 0.6504, 0.6531], ["O", 0.1651, 0.0963, 0.9055], ["O", 0.558, 0.9076, 0.8221], ["Tb", 0.0347, 0.4176, 0.9327], ["O", 0.9251, 0.997, 0.7146], ["Sc", 0.531, 0.6814, 0.936], ["O", 0.0511, 0.4803, 0.7703], ["O", 0.9512, 0.7509, 0.7138], ["Sc", 0.534, 0.7248, 0.7963], ["O", 0.0038, 0.4961, 0.6536], ["O", 0.5438, 0.1354, 0.7587], ["O", 0.6963, 0.1123, 0.7124], ["O", 0.6421, 0.6374, 0.9002], ["O", 0.8344, 0.9865, 0.8664], ["Tb", 0.7766, 0.0004, 0.6808], ["Tb", 0.2947, 0.036, 0.8685], ["Tb", 0.8091, 0.0082, 0.8122], ["O", 0.8527, 0.6883, 0.6518], ["O", 0.6638, 0.3345, 0.9638], ["Tb", 0.5146, 0.9154, 0.7423], ["O", 0.9772, 0.2366, 0.9004], ["O", 0.2112, 0.8874, 0.763], ["O", 0.6501, 0.6507, 0.7101], ["O", 0.2665, 0.355, 0.7617], ["O", 0.1766, 0.8361, 0.6531], ["O", 0.2428, 0.8135, 0.8528], ["Sc", 0.3375, 0.08, 0.746], ["O", 0.8228, 0.4631, 0.73], ["O", 0.1699, 0.346, 0.9619], ["Tb", 0.3174, 0.3404, 0.811], ["O", 0.5544, 0.1922, 0.8583], ["Tb", 0.4115, 0.7604, 0.858], ["Sc", 0.3381, 0.3115, 0.6789], ["O", 0.3342, 0.1573, 0.6529], ["Tb", 0.7914, 0.2465, 0.8745], ["Sc", 0.3112, 0.7906, 0.9336], ["O", 0.4951, 0.4891, 0.6526], ["Sc", 0.0772, 0.1651, 0.7388], ["Tb", 0.0815, 0.9357, 0.6845], ["Sc", 0.2238, 0.5101, 0.7436], ["Tb", 0.7624, 0.5395, 0.6878], ["O", 0.9956, 0.0202, 0.7753], ["O", 0.8466, 0.4311, 0.9032], ["Sc", 0.5082, 0.6577, 0.6791], ["O", 0.513, 0.3298, 0.912], ["O", 0.7982, 0.5962, 0.8524], ["Sc", 0.7508, 0.6089, 0.8083], ["O", 0.3396, 0.4813, 0.7049], ["O", 0.4879, 0.9824, 0.6516], ["O", 0.9781, 0.5174, 0.9655], ["O", 0.3492, 0.6628, 0.9628], ["O", 0.4798, 0.9709, 0.9642], ["O", 0.6553, 0.8132, 0.6506], ["O", 0.0014, 0.0034, 0.9608], ["Tb", 0.7412, 0.5221, 0.9325], ["O", 0.3949, 0.5788, 0.8273], ["Tb", 0.8188, 0.8104, 0.7469], ["Tb", 0.3087, 0.2896, 0.9338], ["Tb", 0.0239, 0.6399, 0.8735], ["Sc", 0.0944, 0.9174, 0.9332], ["Tb", 0.5326, 0.1449, 0.9332], ["O", 0.5129, 0.8266, 0.699], ["Tb", 0.8227, 0.0351, 0.9294], ["O", 0.4634, 0.7718, 0.9066], ["O", 0.8497, 0.1883, 0.9627], ["O", 0.3195, 0.1313, 0.7944], ["Tb", 0.5626, 0.4108, 0.8663], ["O", 0.3621, 0.9758, 0.7091], ["O", 0.9302, 0.7284, 0.783], ["Sc", 0.3247, 0.8125, 0.6798], ["O", 0.9812, 0.0054, 0.6521], ["O", 0.672, 0.8432, 0.9616], ["O", 0.1782, 0.3334, 0.6534], ["O", 0.6282, 0.6189, 0.7739], ["Sc", 0.0015, 0.3791, 0.8101], ["O", 0.3149, 0.9628, 0.9127], ["O", 0.3961, 0.6831, 0.7612], ["Tb", 0.071, 0.1521, 0.8669], ["O", 0.3353, 0.1539, 0.9636], ["O", 0.2217, 0.1418, 0.7149], ["O", 0.1849, 0.6325, 0.7104]]}, "definitions": "The barrier for holes is the channel's valence edge less the insulator's, and that for electrons is the insulator's conduction edge less the channel's. By our own rule, the glass's valence edge passes over one filled level for every 20 anions, which in oxides usually puts it 0.2 to 0.7 eV under the highest, and with nitrogen can put it further. Its conduction edge passes over up to as many empty levels that are spread over fewer than ten atoms.", "run_times": ["r²SCAN and HSE06 on the channel's crystal in our DFT code (8 atoms): 8 s on 16 vCPUs (Intel Xeon).", "melt, quench and vibrations of the glass with PET-MAD, 6 runs (100 atoms): 1,841 to 5,750 s each on 4 vCPUs (AMD EPYC).", "r²SCAN relaxation of the glass in our DFT code, 6 runs (100 atoms): 122 to 673 s each on 16 vCPUs (AMD EPYC, Intel Xeon).", "levels of the glass in our DFT code, once with HSE06 and twice with dielectric-dependent PBE0, 6 runs (100 atoms): 209 to 408 s each on 16 vCPUs (AMD EPYC, Intel Xeon).", "melt and quench of the insulator on the channel with PET-MAD, 10 runs (275 atoms): 703 to 1,773 s each on 16 vCPUs (AMD EPYC, Intel Xeon).", "r²SCAN relaxation of the stack in our DFT code, 10 runs (371 atoms): 225 to 680 s each on 16 vCPUs (AMD EPYC, Intel Xeon)."]}